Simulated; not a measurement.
{"formula": "Fr2FeTe2", "space_group": "Ibam", "property": "magnetocrystalline anisotropy and orbital moments", "method": {"name": "r²SCAN with spin–orbit coupling, by second variation with a local stand-in for r²SCAN's exchange–correlation kernel in the spins' response", "program": "dft", "known_error": "On insulators with first-row d³ or high-spin d⁵ ions in our tests, it missed the measured anisotropy by up to 0.35 meV per magnetic atom."}, "notes": ["These values belong to the calculated collinear order, which may well not be the real one, and another order would have others.", "Orbital moments are means over a site's atoms, within atomic spheres, in second variation, and positive where parallel to the atom's spin.", "With so heavy an element, second variation can be a third off a self-consistent result.", "None of the insulators with first-row d³ or high-spin d⁵ ions that we set against measurement had a measured anisotropy over 0.3 meV per magnetic atom. Where the calculated one was larger, PBE and r²SCAN have differed by as much as a factor of two or three.", "The finest k-mesh has 128 points, with 445 empty bands and a smearing of 0.05 eV.", "The anisotropy is for 0 K, and includes the dipolar energy. We haven't tested the orbital moments against measurements.", "The remaining notes are on the crystal's structure and ground state.", "Nearly all the compounds of Fr from which the hull is built are copies of like elements' compounds, so a missing competing phase is likelier than usual.", "r²SCAN's large moments can open a gap in a chalcogenide or pnictide of Fe, Co or Ni that is really a metal, as FeSe is, though a real gap may also be over twice as wide.", "r²SCAN+rVV10 can choose the wrong magnetic order, or give one to a crystal that really has none.", "r²SCAN puts the magnetic metals Cr, Fe and Co too low in energy beside many of their compounds, so this crystal's energy above the hull may be too high."], "caution": "The crystal's structure or ground state is in some doubt; see the notes after the results.", "structure": {"cell": {"a": 7.986, "b": 15.436, "c": 6.964}, "sites": [["Fr", "8j", 0.167, 0.3522, 0], ["Fe", "4a", 0, 0, 0.25], ["Te", "8j", 0.1749, 0.0955, 0]], "relaxed_in": "r²SCAN+rVV10", "starting_structure": "a guess, made by putting other elements into another crystal's structure, with its cell estimated from like compounds, by learned potentials and a fit to DFT's volumes"}, "values": {"anisotropy_constant_MJ_per_m3": 0.38, "anisotropy_energy_meV_per_magnetic_atom": 0.51, "easy_axis": "c", "hard_axis": "b", "direction_is_clear_of_the_known_error": true, "orbital_moments_μB": {"spins along c": {"Fe": 0.089, "Te": 0.002}, "spins along a": {"Fe": 0.088, "Te": 0.002}}}, "ground_state": {"method": "r²SCAN+rVV10", "program": "dft", "energy_above_hull_meV_per_atom": 45, "magnetic_order": "antiferromagnetic", "kind_of_order_is_decided_in_this_method": false}, "notes_on_the_results": {"notes": ["In the calculated order, spins are parallel out to 7.99 Å, and opposed in all of the Fe–Fe pairs at 8.69 Å and in none at 8.71 Å. The real crystal's pattern can be another.", "Spin–orbit coupling is added to the collinear state by second variation. In r²SCAN the spin moments within atomic spheres are Fe ±3.40, Te ±0.09 μB. Without spin–orbit coupling, and on a rough k-mesh, the gap is about 0.9 eV.", "The easiest direction is c. Spins along a cost 0.51 meV per magnetic atom more, and along b, the hardest, 0.87. The barrier between the first two is K = 0.379 MJ/m³, to within about 0.001 from the k-points and their smearing.", "In meV per magnetic atom, the energy along a less that along c is made of +0.45 from spin–orbit coupling in second variation and +0.06 from the dipolar fields of every atom's moment, an anion's too (without a sample's shape). Half the change in each element's spin–orbit energy is Fr −0.12, Fe −0.05, Te +0.59. That splits what two elements cause together equally between them, and would add up to the first part if second order were exact.", "The remaining notes are on the crystal's structure and ground state.", "The magnetic order is undecided, since the lowest states are too close to rank with confidence."]}, "run_times": {"this_property": ["r²SCAN single point with force-theorem magnetic anisotropy, 2 runs (20 atoms, 16 k-points, spin-polarised): 4.6 min and 18 min (128-point k-mesh for the non-self-consistent bands) on 16 vCPUs (Intel Xeon).", "pymatgen, Ewald sums of magnetic dipoles: 2 s on 4 vCPUs (AMD EPYC).", "Together these used 6.1 vCPU-hours."]}}